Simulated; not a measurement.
{"step": "CF2C(O)CHC(CF3)O* → CF3C(O)CHC(CF)O* + F*", "face": "η₂-CuAl(001)", "about": "Part of a network of reactions for the thermal atomic layer deposition of CuAl on itself. The slab was cut from the crystal at rev-vdW-DF2's lattice (a = 12.064, b = 4.085, c = 6.914 Å), and is 11.3 Å thick, with its lowest 70% of atoms held and Al and Cu outermost. That cell is monoclinic, with β = 124.9°. In rev-vdW-DF2 it had the lowest surface energy of 43 endings of 6 low-index faces that aren't polar, each in its smallest cell, at chemical potentials midway between those of the film's equilibria with its two neighbouring solids. In rev-vdW-DF2's tests of this slab with Cl, CO and an adatom, a finer k-mesh than the energies' moved an energy of adsorption by up to 0.02 eV (1.6%), a wider cell (where the site was the same) by 0.01 eV (1.1%), and more held layers by 0.05 eV (3.6%), where the percentages are of those energies' mean size. The film is taken to be this form of the crystal, though it may grow in another, or be amorphous.", "method": "Plane-wave PAW DFT in our DFT code. rev-vdW-DF2 made the structures and vibrations, from starts that learned potentials proposed, and r²SCAN+rVV10, optB88-vdW and RPBE are single points on those structures. optB88-vdW is close kin to rev-vdW-DF2, so their agreement shows little, and RPBE has no dispersion, so it binds large fragments too weakly. A star marks what is adsorbed. Each fragment is alone in its cell on a clean face, where a film that grows is crowded and rough. Energies are electronic, with no zero-point energy unless they say so. The slab is Al72Cu66, with its lowest 96 atoms held, in a cell of 1.48 nm² by 30 Å, with a dipole correction. Its k-mesh is 2×2 shifted for structures and 3×3 shifted for energies, which are extrapolated from a Gaussian smearing of 0.2 eV. Each energy had a search for lower electronic states. rev-vdW-DF2's also tested for a magnet, and the other methods have spin only where it found one. Wavenumbers are with the slab held still, so by the reduced mass the stretch of a bond to one of its atoms is too low, by up to about half where that atom is much the lighter. Reactants and products are each at their lowest found, and apart, from runs that aren't among those timed here. Atoms count as bonded within 1.22 times the sum of their covalent radii plus 0.1 Å, and hollows of different stacking aren't told apart.", "search": "The learned potential PET-MAD began 18 scans and 40 guesses with the bonds half made, and refined the lowest, which it also tried at 24 other places. Another learned potential climbed from 32 copies of the lowest tops. DFT tried 5 of the lowest paths, and a lower one may exist. Moves between sites and conformers are taken to be faster than the step. One calculator jumped between all these structures, which is the likely cause of any warning on its trajectory's energy.", "known_errors": ["Against 15 barriers of small molecules on Ru, Rh, Ir and NiAl, derived from measurements (three are those of functionals that match molecular beams, one of them RPBE), the mean absolute error was 0.41 eV (46% of the mean size) in rev-vdW-DF2, 0.50 (55%) in r²SCAN+rVV10, 0.35 (39%) in optB88-vdW and 0.16 (18%) in RPBE. On average rev-vdW-DF2 put the 7 from the gas 0.56 eV (77%) too low, the 5 splittings on the surface 0.29 eV (31%) too low and the 3 recombinations 0.28 eV (22%) too high. In rev-vdW-DF2, 29 differences between them of over 0.2 eV (0.87 on average) were 58% off, and 86% had the right sign. So rev-vdW-DF2 missed our pass mark (0.2 eV and 25%, with differences under 50% off and 85% right in sign). RPBE met it. Trends between faces are barely tested. No measured case had a halogen, a precursor or a large ligand, or was on Mo or a silicide.", "A random 162 steps were searched again on PET-MAD alone, about three times as hard and from another seed. In rev-vdW-DF2 its top was over 0.1 eV lower (about 14% of a typical barrier) in 24, and that much higher in 11. Only 10 of the lower ones were converged saddles that lead to the products, and those were at most 0.5 eV lower.", "As a test of the program alone, VASP made r²SCAN+rVV10 single points on the same structures for 1099 steps of smaller fragments without spin. Its barriers differed from our DFT code's by a mean 0.004 eV (0.6% of their mean size), and by at most 0.03."], "outcome": "On the lowest proposed path DFT found no saddle, and its start relaxed straight to the products. The top is no stationary point: DFT relaxed it with its reacting coordinates held where PET-MAD's path was highest, and with springs on any other bond within the adsorbate that was about to part.", "top_above_the_reactants_eV": {"rev-vdW-DF2": 0.08, "r²SCAN+rVV10": 0.1, "optB88-vdW": 0.04, "RPBE": 0.14, "range": "0.10 eV, of values near zero (0.06 eV without RPBE)"}, "reaction_energy_eV": {"rev-vdW-DF2": -1.8, "r²SCAN+rVV10": -1.74, "optB88-vdW": -1.96, "RPBE": -1.72, "range": "0.24 eV, 13% of their mean size (0.22 eV without RPBE)", "signs": "agree"}, "rates": {"about": "By transition-state theory, at kT/h over the highest in free energy of the top and the two sides, with no tunnelling, diffusion or count of equivalent paths. Where two fragments meet, a constant is per site, and is to be multiplied by both coverages. The adsorbate's atoms vibrate harmonically on a rigid slab, with imaginary modes and those under 50 cm⁻¹ raised to that, which understates the entropy of what is loosely bound.", "°C": [200, 300, 400], "forward": {"rev-vdW-DF2_zero_point_change_to_the_top_eV": -0.05, "rev-vdW-DF2_prefactor_over_the_top_at_300_°C_per_s": "3.6e+12", "log10_rate_constant_per_s": {"rev-vdW-DF2": [12.2, 12.3, 12.4], "r²SCAN+rVV10": [12.0, 12.1, 12.2], "optB88-vdW": [12.5, 12.6, 12.6], "RPBE": [11.5, 11.7, 11.9], "range": [1.0, 0.9, 0.7], "range_without_RPBE": [0.5, 0.5, 0.4]}}, "backward": {"rev-vdW-DF2_zero_point_change_to_the_top_eV": -0.01, "rev-vdW-DF2_prefactor_over_the_top_at_300_°C_per_s": "2.1e+12", "log10_rate_constant_per_s": {"rev-vdW-DF2": [-7.7, -4.2, -1.7], "r²SCAN+rVV10": [-7.3, -3.8, -1.4], "optB88-vdW": [-9.0, -5.2, -2.6], "RPBE": [-7.4, -4.0, -1.5], "range": [1.7, 1.4, 1.2], "range_without_RPBE": [1.7, 1.4, 1.2]}}}, "in_rev-vdW-DF2": {"apart": {"CF2C(O)CHC(CF3)O*": "O to 1 Al (×2); C to 1 Al", "F*": "F to 1 Al", "CF3C(O)CHC(CF)O*": "O to 1 Al (×2); C to 2 Al"}, "along_the_path": {"top": {"eV_against_the_top_on_the_structures_mesh": 0.0, "parting_C11–F13_Å": 1.56, "bonded": "O to 1 Al (×2); C to 1 Al; F to 1 Al"}, "after": {"eV_against_the_top_on_the_structures_mesh": -1.6, "parting_C11–F13_Å": 3.7, "bonded": "O to 1 Al (×2); C to 1 Al; F to 1 Al"}}, "at_the_top": {"bonds_to_the_slab_Å": {"O1–Al(s)": [1.8], "O6–Al(s)": [1.81], "C11–Al(s)": [2.1], "F13–Al(s)": [2.08]}, "own_bonds_Å": {"O1–C2": 1.29, "C2–C3": 1.42, "C3–C5": 1.38, "C5–O6": 1.31, "C5–C7": 1.52, "C7–F8": 1.36, "C7–F9": 1.35, "C7–F10": 1.35, "C2–C11": 1.48, "C11–F12": 1.36, "C11–F13": 1.56}, "bader_charge_e": -2.19, "bader_charges_e": {"O1": -1.33, "C2": 0.74, "C3": -0.01, "C5": 0.72, "O6": -1.33, "C7": 1.73, "F8": -0.63, "F9": -0.63, "F10": -0.62, "C11": 0.41, "F12": -0.64, "F13": -0.69}, "work_function_eV": {"clean": 4.1, "with_it": 4.57}, "largest_move_of_a_slab_atom_Å": 0.35, "wavenumbers_cm-1": "111i 23 32 55 81 119 122 162 188 195 215 255 279 295 315 330 367 457 480 510 534 569 590 650 679 721 796 857 925 1049 1079 1099 1125 1177 1237 1377 1403 1511 3125", "structure_Å": "O1 0.00 0.00 1.74; C2 1.11 -0.26 2.36; C3 1.70 0.71 3.22; H4 2.37 0.37 4.00; C5 1.52 2.07 3.06; O6 0.97 2.68 2.04; C7 2.08 3.04 4.09; F8 3.08 3.79 3.54; F9 2.60 2.42 5.17; F10 1.13 3.90 4.52; C11 1.90 -1.44 1.97; F12 2.81 -1.82 2.91; F13 1.00 -2.71 1.86; Al(s) -0.71 -0.02 0.08; Al(s) 1.40 2.86 0.29; Al(s) 2.76 -0.98 0.11; Al(s) 0.60 -3.72 0.10"}}, "notes": ["Whatever has over nine atoms other than H is in a wider cell than the rest. Each energy is taken against its own cell's clean slab.", "Another path has a saddle in rev-vdW-DF2, at +0.63 eV from this top."], "run_times": ["a search for a fragment's poses with the learned potential PET-MAD (151 atoms): 2,039 s on 16 vCPUs (AMD EPYC).", "a search for a step's saddles with the learned potential PET-MAD (151 atoms): 3,678 s on 16 vCPUs (Intel Xeon).", "rev-vdW-DF2 search for a saddle and its ends in our DFT code, with the learned potential PET-MAD choosing the steps, 2 runs (151 atoms): 1,136 to 3,191 s each on 16 vCPUs (Intel Xeon).", "rev-vdW-DF2 relaxation of a slab in our DFT code (138 atoms): 83 s on 16 vCPUs (AMD EPYC).", "rev-vdW-DF2 single point on a slab in our DFT code, with a search for lower electronic states, 3 runs (138 to 151 atoms): 58 to 892 s each on 16 vCPUs (AMD EPYC, Intel Xeon).", "r²SCAN+rVV10 single point on a slab in our DFT code, with a search for lower electronic states, 2 runs (138 to 151 atoms): 311 to 609 s each on 16 vCPUs (AMD EPYC).", "optB88-vdW single point on a slab in our DFT code, with a search for lower electronic states, 2 runs (138 to 151 atoms): 238 to 299 s each on 16 vCPUs (Intel Xeon).", "RPBE single point on a slab in our DFT code, with a search for lower electronic states, 2 runs (138 to 151 atoms): 166 to 282 s each on 16 vCPUs (Intel Xeon).", "searches for saddles and their ends with a learned potential, and not DFT (151 atoms): 19 s on one shared H100.", "rev-vdW-DF2 force constants of an adsorbate by finite differences in our DFT code, 3 runs (151 atoms): 911 to 2,322 s each on 16 vCPUs (AMD EPYC, Intel Xeon)."]}